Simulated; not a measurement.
{"material": "amorphous Ga₀.₅Si₀.₅O₁.₀₇N₀.₄₆ on monolayer MoS₂", "family": "amorphous insulators on monolayer channels", "design": {"channel": "MoS2", "host": "Si", "guest": "Ga", "share": 0.5, "nitrogen": 0.3}, "what": "one periodic stack of amorphous Ga₀.₅Si₀.₅O₁.₀₇N₀.₄₆ and monolayer MoS₂, with two interfaces", "formula": "Ga27Mo12H8N25O61S24Si27", "method": "A stack is periodic, with one perfect trigonal prismatic sheet of 12 formula units between the two faces of a film of the insulator. The film was melted and quenched alone by the learned potential PET-MAD, with every mass set to 25 u, and four hydrogens on each face, which extra anions balance (two H₂O in an oxide). Restraints kept it within 21 Å, the anions apart, and each hydrogen on an anion near its face. That potential, with D3's dispersion, laid the sheet on the film and set the stack's height. Then r²SCAN+rVV10 relaxed its atoms for up to about eight steps at Γ, and r²SCAN at one other k-point lined up the sheet and the film's middle by the potentials at their atoms. The insulator's edges are medians over 6 cells of the glass alone, which PET-MAD quenched and r²SCAN relaxed. They are from PBE0 with 1/ε∞ of exact exchange, in one snapshot of PET-MAD's zero-point and 300 K vibrations. The sheet is cut from the 2H crystal, as r²SCAN+rVV10 relaxes that. Its edges are the free sheet's in HSE06, each moved as spin–orbit coupling moves r²SCAN's. The code is our DFT code, but for the crystal, the spin–orbit shifts and the glass's ε∞, which are VASP's.", "check_against_measurements": {"summary": "This method failed its check, against 20 barriers for holes by photoemission on MoS₂ and WS₂ of one or more layers. A change of insulator was 1.31 eV off (root mean square), where 0.5 was allowed and predicting no change gives 1.28. The values were 1.0 eV off, and the worst, one each of TiO₂ and ZnO, 2.5 eV. Three changes of channel on silica were 0.95 eV off, against 0.57. Six conduction edges by internal photoemission were from 0.4 eV too low to 1.4 eV too high. These figures are from before hydrogen was tethered to the anions in the melt. The channel's gap, which the barrier for electrons subtracts, is unchecked, as are the density, the permittivity and the bonds.", "properties": {}}, "caveats": ["The barriers rest on the dipoles of the film's faces, which the potential and the assumed amount of hydrogen set, and the standard errors leave that out. The potential feels no long-range field, and nothing keeps a film unpolarised. So a stack's barriers are for the film's middle, between faces whose own can differ by 2 eV. An insulator that is grown on a sheet may meet it quite differently, and its screening of the sheet's gap isn't included.", "A stack has a gap if r²SCAN gives it over 0.3 eV at its one k-point. The others are averaged in, and the mean is unsound if they are the majority.", "By our own rule, a cell is partly crystallised if its cations' strongest Bragg peak is over half a perfect crystal's. Glassy ones have 0.15 to 0.4 of it, and some lie between.", "The hybrid's gaps of these glasses can miss those of real films by about 2 eV either way. Silica's is 9.9 eV against a measured 8.9 (Afanas'ev and Stesmans, 2000).", "The quick quench leaves defects in some films, such as molecules of water, or silicon with under four anions."], "against_photoemission": "This very pair wasn't compared. In the check's SiO₂ on monolayer MoS₂, the insulator's conduction edge over the channel's valence edge is 1.41 eV above one group's measured value. In the check's SiO₂ on multilayer MoS₂, the insulator's conduction edge over the channel's valence edge is 0.97 eV above one group's measured value. Nitrogen moves the valence edge, and this design may miss by another amount.", "this_stack": {"electron_barrier_ev": 0.836, "hole_barrier_ev": 2.369, "r2scan_gap_at_one_k_point_ev": 2.008}, "mean_of_all_stacks": {"electron_barrier_ev": 1.53, "hole_barrier_ev": 1.676, "percent_with_a_gap": 81.25}, "partly_crystallised": false, "strongest_bragg_peak_of_the_cations": 0.186, "closest_pair_across_without_hydrogen": {"atoms": "S–O", "angstrom": 2.9}, "hydrogens_on_no_anion": 0, "oxygens_with_two_or_more_hydrogens": 0, "silicons_with_under_four_anions": 1, "quench_ps": 14.7, "structure_from_learned_potential": {"lattice_angstrom": [[11.0, 0.0, 0.0], [-5.5, 9.526, 0.0], [0.0, 0.0, 26.684]], "sites_fractional": [["Mo", 0.1614, 0.666, 0.0607], ["S", 0.8283, 0.3306, 0.0042], ["S", 0.8271, 0.3325, 0.1201], ["Mo", 0.3267, 0.9994, 0.0604], ["S", 0.9941, 0.6658, 0.003], ["S", 0.9946, 0.6676, 0.1181], ["Mo", 0.1592, 0.1653, 0.0611], ["S", 0.8262, 0.833, 0.0023], ["S", 0.8273, 0.8343, 0.1181], ["Mo", 0.3263, 0.4986, 0.0611], ["S", 0.9937, 0.1664, 0.003], ["S", 0.9931, 0.1652, 0.1197], ["Mo", 0.4936, 0.833, 0.061], ["S", 0.1595, 0.4977, 0.0029], ["S", 0.1609, 0.5001, 0.1195], ["Mo", 0.4921, 0.3314, 0.0608], ["S", 0.1604, 0.0004, 0.0022], ["S", 0.1603, 0.9989, 0.1188], ["Mo", 0.6593, 0.666, 0.0608], ["S", 0.3252, 0.3315, 0.0028], ["S", 0.3262, 0.332, 0.1194], ["Mo", 0.8269, 0.0002, 0.0608], ["S", 0.4928, 0.6657, 0.0026], ["S", 0.4933, 0.6663, 0.1193], ["Mo", 0.6604, 0.1652, 0.0614], ["S", 0.3273, 0.8329, 0.0023], ["S", 0.3266, 0.8339, 0.1189], ["Mo", 0.8268, 0.4981, 0.0614], ["S", 0.4946, 0.1662, 0.0024], ["S", 0.4924, 0.1654, 0.1191], ["Mo", 0.994, 0.8338, 0.0602], ["S", 0.6603, 0.4996, 0.0036], ["S", 0.6586, 0.4983, 0.1189], ["Mo", 0.994, 0.3316, 0.0618], ["S", 0.6603, 0.9995, 0.0026], ["S", 0.6605, 0.999, 0.1194], ["Ga", 0.548, 0.8324, 0.7935], ["Si", 0.0642, 0.1066, 0.7192], ["Ga", 0.8398, 0.4265, 0.5906], ["O", 0.6454, 0.7984, 0.5295], ["Ga", 0.2165, 0.7267, 0.2715], ["Si", 0.7034, 0.193, 0.365], ["Si", 0.4391, 0.9865, 0.5682], ["Si", 0.9194, 0.1877, 0.2998], ["O", 0.0577, 0.9307, 0.517], ["O", 0.3944, 0.3182, 0.6047], ["O", 0.9507, 0.164, 0.7254], ["N", 0.1856, 0.0832, 0.2864], ["Si", 0.7303, 0.5316, 0.509], ["Ga", 0.284, 0.8548, 0.82], ["Si", 0.2574, 0.5636, 0.8192], ["O", 0.7598, 0.2916, 0.5438], ["N", 0.678, 0.8894, 0.6532], ["O", 0.408, 0.6362, 0.7889], ["O", 0.8286, 0.1582, 0.3522], ["Si", 0.2177, 0.8283, 0.4227], ["O", 0.3411, 0.8037, 0.4033], ["Ga", 0.2283, 0.9698, 0.3252], ["O", 0.701, 0.1431, 0.756], ["N", 0.4534, 0.1728, 0.7509], ["N", 0.6141, 0.3081, 0.8613], ["O", 0.91, 0.627, 0.3915], ["O", 0.7691, 0.1722, 0.6623], ["O", 0.585, 0.0092, 0.5929], ["O", 0.9139, 0.4669, 0.8217], ["N", 0.9685, 0.9288, 0.7137], ["O", 0.3766, 0.3352, 0.3166], ["Ga", 0.8905, 0.7243, 0.61], ["Ga", 0.0213, 0.9766, 0.3915], ["N", 0.8556, 0.2812, 0.2639], ["N", 0.1439, 0.7457, 0.4761], ["Ga", 0.772, 0.8365, 0.7009], ["O", 0.2144, 0.6399, 0.6595], ["O", 0.8956, 0.9916, 0.4389], ["N", 0.5832, 0.7754, 0.4175], ["Si", 0.1175, 0.4361, 0.4586], ["Si", 0.1473, 0.5132, 0.6151], ["O", 0.8066, 0.1752, 0.8782], ["N", 0.1815, 0.6464, 0.5709], ["N", 0.8799, 0.023, 0.2787], ["O", 0.4644, 0.146, 0.5587], ["Si", 0.8248, 0.3315, 0.4881], ["Ga", 0.6382, 0.4936, 0.6705], ["O", 0.8109, 0.4668, 0.9148], ["N", 0.7919, 0.6726, 0.6708], ["O", 0.5772, 0.4309, 0.5342], ["O", 0.1328, 0.5545, 0.3091], ["O", 0.7885, 0.6865, 0.48], ["Ga", 0.5482, 0.9012, 0.3808], ["Si", 0.1755, 0.4563, 0.3458], ["O", 0.2122, 0.4102, 0.611], ["O", 0.0866, 0.2729, 0.4673], ["O", 0.9, 0.8953, 0.5933], ["O", 0.6502, 0.8708, 0.855], ["O", 0.6314, 0.6319, 0.2935], ["Si", 0.0114, 0.0155, 0.5536], ["Ga", 0.9779, 0.7195, 0.822], ["O", 0.0605, 0.6152, 0.226], ["O", 0.1783, 0.1575, 0.767], ["O", 0.1464, 0.1554, 0.3768], ["Ga", 0.9883, 0.7449, 0.5032], ["O", 0.9797, 0.4235, 0.6227], ["N", 0.3468, 0.5377, 0.3646], ["Si", 0.8382, 0.2174, 0.7182], ["O", 0.501, 0.4745, 0.9016], ["O", 0.6136, 0.1952, 0.3171], ["O", 0.5789, 0.0668, 0.2363], ["N", 0.805, 0.6795, 0.8479], ["N", 0.1457, 0.8919, 0.8358], ["O", 0.3183, 0.914, 0.6114], ["O", 0.3794, 0.7844, 0.2358], ["N", 0.8644, 0.6006, 0.5557], ["O", 0.6256, 0.4882, 0.3849], ["Si", 0.9375, 0.7037, 0.3367], ["Ga", 0.7987, 0.331, 0.8651], ["O", 0.5105, 0.0019, 0.6893], ["Si", 0.7595, 0.4786, 0.403], ["N", 0.6726, 0.7748, 0.7636], ["N", 0.1658, 0.9245, 0.3935], ["Ga", 0.4746, 0.2511, 0.8132], ["N", 0.4856, 0.4491, 0.7073], ["Si", 0.6753, 0.227, 0.2602], ["Si", 0.3774, 0.3948, 0.8609], ["Ga", 0.6812, 0.5134, 0.8803], ["O", 0.8324, 0.6706, 0.2147], ["Ga", 0.353, 0.2545, 0.7194], ["O", 0.3904, 0.8707, 0.5229], ["N", 0.1966, 0.2003, 0.6762], ["Ga", 0.4951, 0.5075, 0.3438], ["N", 0.4563, 0.935, 0.789], ["Ga", 0.7289, 0.8481, 0.3014], ["O", 0.0921, 0.4454, 0.3989], ["O", 0.5929, 0.0758, 0.4022], ["Ga", 0.7112, 0.874, 0.5871], ["O", 0.6509, 0.374, 0.6202], ["O", 0.1355, 0.4927, 0.7772], ["Si", 0.9939, 0.5038, 0.7678], ["Si", 0.2315, 0.2716, 0.6189], ["N", 0.2712, 0.5801, 0.4796], ["O", 0.9502, 0.0094, 0.8363], ["Si", 0.2516, 0.7058, 0.513], ["Si", 0.2102, 0.2249, 0.3221], ["Ga", 0.9837, 0.7661, 0.7086], ["Si", 0.6337, 0.0168, 0.6518], ["Si", 0.4876, 0.9208, 0.27], ["O", 0.0634, 0.764, 0.6407], ["O", 0.1396, 0.1509, 0.578], ["Si", 0.5265, 0.0676, 0.7461], ["O", 0.4688, 0.4267, 0.8075], ["Ga", 0.1318, 0.054, 0.8281], ["O", 0.8919, 0.8258, 0.3454], ["O", 0.8525, 0.5607, 0.3009], ["Ga", 0.7103, 0.8097, 0.466], ["Si", 0.5184, 0.307, 0.577], ["Si", 0.2011, 0.753, 0.6222], ["O", 0.308, 0.2195, 0.8577], ["O", 0.7858, 0.3558, 0.3817], ["O", 0.9113, 0.0704, 0.5287], ["O", 0.2483, 0.6867, 0.8481], ["N", 0.5805, 0.8845, 0.3125], ["O", 0.8165, 0.1887, 0.4644], ["O", 0.2622, 0.4456, 0.8561], ["O", 0.994, 0.4399, 0.4911], ["Si", 0.9303, 0.1359, 0.4717], ["Ga", 0.9564, 0.4729, 0.2732], ["Ga", 0.5289, 0.5764, 0.7596], ["Ga", 0.7056, 0.5359, 0.2566], ["O", 0.9062, 0.3847, 0.7256], ["O", 0.6591, 0.3556, 0.2371], ["N", 0.7579, 0.435, 0.4656], ["N", 0.1025, 0.3, 0.3105], ["Ga", 0.794, 0.8375, 0.8283], ["O", 0.3554, 0.9201, 0.3025], ["N", 0.0148, 0.666, 0.7571], ["O", 0.0897, 0.7766, 0.3082], ["Ga", 0.3925, 0.6445, 0.4234], ["H", 0.2427, 0.1115, 0.2543], ["H", 0.9659, 0.0173, 0.2681], ["H", 0.7992, 0.7103, 0.1897], ["H", 0.0043, 0.6568, 0.2149], ["H", 0.6885, 0.9672, 0.8672], ["H", 0.565, 0.2589, 0.8938], ["H", 0.8858, 0.1713, 0.8642], ["H", 0.8976, 0.5403, 0.929]]}, "structure_after_r2scan": {"lattice_angstrom": [[11.0, 0.0, 0.0], [-5.5, 9.526, 0.0], [0.0, 0.0, 26.684]], "sites_fractional": [["Mo", 0.1577, 0.6704, 0.0614], ["S", 0.8235, 0.3347, 0.005], ["S", 0.8232, 0.3369, 0.1214], ["Mo", 0.3229, 0.0034, 0.0613], ["S", 0.9902, 0.67, 0.0035], ["S", 0.9913, 0.6718, 0.1191], ["Mo", 0.1561, 0.17, 0.0619], ["S", 0.8225, 0.8376, 0.0028], ["S", 0.8233, 0.8378, 0.1194], ["Mo", 0.3234, 0.5036, 0.0617], ["S", 0.99, 0.1713, 0.0034], ["S", 0.9898, 0.1695, 0.1209], ["Mo", 0.4899, 0.8369, 0.0618], ["S", 0.156, 0.5024, 0.0033], ["S", 0.1581, 0.5049, 0.1206], ["Mo", 0.489, 0.3364, 0.0616], ["S", 0.1567, 0.0045, 0.0027], ["S", 0.1563, 0.0029, 0.1201], ["Mo", 0.6559, 0.6703, 0.0615], ["S", 0.3221, 0.3363, 0.0032], ["S", 0.323, 0.3367, 0.1204], ["Mo", 0.823, 0.0044, 0.0616], ["S", 0.4895, 0.6704, 0.003], ["S", 0.4899, 0.6703, 0.1204], ["Mo", 0.6562, 0.1695, 0.0627], ["S", 0.3239, 0.837, 0.0028], ["S", 0.323, 0.8374, 0.1201], ["Mo", 0.8229, 0.5029, 0.0622], ["S", 0.4909, 0.1704, 0.0031], ["S", 0.4882, 0.1696, 0.1204], ["Mo", 0.99, 0.8378, 0.0611], ["S", 0.6569, 0.5037, 0.0038], ["S", 0.6548, 0.5027, 0.1201], ["Mo", 0.9904, 0.3368, 0.0628], ["S", 0.6562, 0.0041, 0.0033], ["S", 0.6564, 0.0026, 0.1207], ["Ga", 0.5462, 0.8294, 0.7927], ["Si", 0.0649, 0.1057, 0.7194], ["Ga", 0.8425, 0.4259, 0.59], ["O", 0.6474, 0.7991, 0.5289], ["Ga", 0.2166, 0.7251, 0.2713], ["Si", 0.7037, 0.1906, 0.3648], ["Si", 0.4416, 0.9864, 0.5675], ["Si", 0.92, 0.1858, 0.2995], ["O", 0.0599, 0.9299, 0.517], ["O", 0.3953, 0.3153, 0.6051], ["O", 0.9503, 0.162, 0.7258], ["N", 0.1848, 0.0806, 0.2863], ["Si", 0.7323, 0.5311, 0.5089], ["Ga", 0.28, 0.8496, 0.8178], ["Si", 0.2567, 0.5594, 0.8186], ["O", 0.7629, 0.2904, 0.5438], ["N", 0.6809, 0.8902, 0.6526], ["O", 0.408, 0.6326, 0.789], ["O", 0.8292, 0.1562, 0.352], ["Si", 0.2194, 0.8274, 0.4226], ["O", 0.3422, 0.8023, 0.403], ["Ga", 0.228, 0.9677, 0.325], ["O", 0.6999, 0.1375, 0.7562], ["N", 0.4532, 0.1701, 0.7512], ["N", 0.6171, 0.3087, 0.8609], ["O", 0.9118, 0.6245, 0.3919], ["O", 0.77, 0.1721, 0.6625], ["O", 0.587, 0.0087, 0.5925], ["O", 0.9209, 0.478, 0.8226], ["N", 0.97, 0.9278, 0.7138], ["O", 0.3766, 0.3318, 0.3173], ["Ga", 0.8923, 0.7241, 0.6093], ["Ga", 0.0209, 0.9732, 0.391], ["N", 0.8559, 0.2794, 0.2639], ["N", 0.1463, 0.7451, 0.4762], ["Ga", 0.7731, 0.835, 0.7004], ["O", 0.2167, 0.6406, 0.6592], ["O", 0.8959, 0.9899, 0.4385], ["N", 0.5852, 0.7733, 0.4161], ["Si", 0.1189, 0.4353, 0.4581], ["Si", 0.1497, 0.5135, 0.6149], ["O", 0.8143, 0.1854, 0.8801], ["N", 0.1848, 0.6461, 0.5706], ["N", 0.8794, 0.02, 0.2789], ["O", 0.4668, 0.1459, 0.5583], ["Si", 0.8265, 0.3306, 0.4879], ["Ga", 0.6405, 0.4933, 0.6702], ["O", 0.8138, 0.4758, 0.9143], ["N", 0.7939, 0.6724, 0.6701], ["O", 0.5795, 0.4318, 0.5348], ["O", 0.1335, 0.5527, 0.3088], ["O", 0.7894, 0.6858, 0.4801], ["Ga", 0.5482, 0.8994, 0.3801], ["Si", 0.1764, 0.4546, 0.3455], ["O", 0.2163, 0.4116, 0.6113], ["O", 0.088, 0.272, 0.4667], ["O", 0.9013, 0.8946, 0.5927], ["O", 0.6495, 0.8694, 0.8539], ["O", 0.6322, 0.6301, 0.2936], ["Si", 0.0127, 0.015, 0.5531], ["Ga", 0.9744, 0.7109, 0.8214], ["O", 0.0598, 0.6144, 0.2261], ["O", 0.179, 0.1558, 0.7671], ["O", 0.1453, 0.1524, 0.3769], ["Ga", 0.9906, 0.7441, 0.5028], ["O", 0.982, 0.4234, 0.6228], ["N", 0.3473, 0.5349, 0.3643], ["Si", 0.8375, 0.2148, 0.7187], ["O", 0.4991, 0.4725, 0.9011], ["O", 0.614, 0.1927, 0.3169], ["O", 0.5792, 0.0661, 0.2359], ["N", 0.7997, 0.6746, 0.8446], ["N", 0.1415, 0.8859, 0.8345], ["O", 0.3209, 0.9138, 0.6108], ["O", 0.3792, 0.7838, 0.2352], ["N", 0.8671, 0.5998, 0.5554], ["O", 0.6275, 0.4884, 0.385], ["Si", 0.9382, 0.701, 0.3371], ["Ga", 0.8047, 0.3394, 0.8659], ["O", 0.5113, 0.0019, 0.6887], ["Si", 0.7601, 0.4764, 0.4029], ["N", 0.6722, 0.7741, 0.7628], ["N", 0.1657, 0.9223, 0.3935], ["Ga", 0.4744, 0.2474, 0.8137], ["N", 0.489, 0.4476, 0.7076], ["Si", 0.676, 0.2257, 0.26], ["Si", 0.3759, 0.3908, 0.8603], ["Ga", 0.6784, 0.5129, 0.8795], ["O", 0.8353, 0.6728, 0.2163], ["Ga", 0.3535, 0.2535, 0.7199], ["O", 0.3926, 0.87, 0.5225], ["N", 0.1974, 0.2013, 0.6766], ["Ga", 0.4958, 0.5055, 0.3436], ["N", 0.4538, 0.9307, 0.7881], ["Ga", 0.7281, 0.8452, 0.3017], ["O", 0.0926, 0.4444, 0.3984], ["O", 0.5932, 0.0734, 0.4022], ["Ga", 0.7127, 0.875, 0.5865], ["O", 0.6531, 0.3732, 0.6201], ["O", 0.1345, 0.4866, 0.7765], ["Si", 0.9966, 0.5041, 0.7673], ["Si", 0.2327, 0.2711, 0.6189], ["N", 0.2729, 0.5791, 0.4789], ["O", 0.9499, 0.0077, 0.8359], ["Si", 0.254, 0.7044, 0.5124], ["Si", 0.2099, 0.2221, 0.3222], ["Ga", 0.9863, 0.7659, 0.7079], ["Si", 0.635, 0.0164, 0.6516], ["Si", 0.4877, 0.92, 0.2696], ["O", 0.0655, 0.764, 0.6397], ["O", 0.1388, 0.1513, 0.5781], ["Si", 0.5258, 0.0647, 0.7459], ["O", 0.4681, 0.4231, 0.8072], ["Ga", 0.1304, 0.0493, 0.8275], ["O", 0.892, 0.8224, 0.3457], ["O", 0.8529, 0.558, 0.3014], ["Ga", 0.7117, 0.8096, 0.4653], ["Si", 0.5204, 0.3067, 0.5771], ["Si", 0.2034, 0.753, 0.6216], ["O", 0.3082, 0.2162, 0.8574], ["O", 0.7855, 0.3533, 0.3817], ["O", 0.913, 0.0701, 0.528], ["O", 0.2458, 0.6824, 0.8466], ["N", 0.5803, 0.8827, 0.312], ["O", 0.8176, 0.1877, 0.464], ["O", 0.2598, 0.4406, 0.8554], ["O", 0.9956, 0.4393, 0.4908], ["Si", 0.9315, 0.135, 0.4709], ["Ga", 0.9571, 0.4711, 0.2735], ["Ga", 0.5319, 0.5751, 0.76], ["Ga", 0.7073, 0.5351, 0.2569], ["O", 0.9024, 0.3815, 0.7271], ["O", 0.6598, 0.355, 0.2373], ["N", 0.7584, 0.4333, 0.4657], ["N", 0.1032, 0.2982, 0.3104], ["Ga", 0.7943, 0.8368, 0.8269], ["O", 0.3559, 0.9195, 0.3021], ["N", 0.0213, 0.6669, 0.7556], ["O", 0.09, 0.7746, 0.3084], ["Ga", 0.3942, 0.6429, 0.4225], ["H", 0.2424, 0.1089, 0.2542], ["H", 0.9645, 0.0145, 0.2669], ["H", 0.8035, 0.7156, 0.192], ["H", 0.0035, 0.6569, 0.2157], ["H", 0.6859, 0.9639, 0.8674], ["H", 0.5696, 0.2587, 0.8936], ["H", 0.893, 0.1794, 0.8668], ["H", 0.8992, 0.5525, 0.9281]]}, "definitions": "The barrier for holes is the channel's valence edge less the insulator's, and that for electrons is the insulator's conduction edge less the channel's. By our own rule, the glass's valence edge passes over one filled level for every 20 anions, which in oxides usually puts it 0.2 to 0.7 eV under the highest, and with nitrogen can put it further. Its conduction edge passes over up to as many empty levels that are spread over fewer than ten atoms.", "run_times": ["r²SCAN and HSE06 on the channel in our DFT code, 2 runs (3 to 12 atoms): 8 to 30 s each on 16 vCPUs (AMD EPYC, Intel Xeon).", "melt, quench and vibrations of the glass with PET-MAD, 6 runs (126 atoms): 2,041 to 3,072 s each on 4 vCPUs (AMD EPYC).", "r²SCAN relaxation of the glass in our DFT code, 6 runs (126 atoms): 145 to 223 s each on 16 vCPUs (AMD EPYC).", "levels of the glass in our DFT code, once with HSE06 and twice with dielectric-dependent PBE0, 6 runs (126 atoms): 369 to 1,123 s each on 16 vCPUs (AMD EPYC, Intel Xeon).", "melt and quench of the film with PET-MAD, 16 runs (148 atoms): 1,185 to 3,159 s each on 4 vCPUs (AMD EPYC, Intel Xeon).", "relaxation of the sheet on the film with PET-MAD and D3, 16 runs (184 atoms): 229 to 668 s each on 4 vCPUs (AMD EPYC, Intel Xeon).", "r²SCAN+rVV10 relaxation of the stack in our DFT code, 16 runs (184 atoms): 61 to 153 s each on 16 vCPUs (AMD EPYC)."]}